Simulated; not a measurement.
{"formula": "Mg2ZrO4", "space_group": "C2/m", "property": "surface energy and band edges", "of": {"face": "(1 1 -1)", "termination": "O, with O at 0.22 Å and Mg at 0.32 Å beneath it as cut"}, "method": {"name": "r²SCAN on a slab, with HSE06 for the band edges that are marked so", "program": "dft", "known_error": "In our tests on ten faces, ionisation energies were on average 0.4 eV off in HSE06 and 0.8 in r²SCAN, and up to 1.1 and 1.7 too low (MgO), and seven faces' affinities 0.3 and 0.4 eV off on average, and up to 0.9 and 1.2; the surface energy is untested."}, "notes": ["The band edges are the crystal's own, and leave out the face's states in the gap.", "The cut breaks 6.2 Mg–O (1.99 Å) and 6.2 Zr–O (2.14 Å) bonds per nm², for the two new faces together.", "The slab is bare and stoichiometric. A learned potential (PET-OMat) chose its cut and starting positions, from which r²SCAN relaxed it, with its middle held. A reconstruction may have been missed.", "The remaining notes are on the crystal's structure and ground state.", "The gap in r²SCAN is typically 20 to 30% too narrow, by our tests."], "structure": {"cell": {"a": 10.951, "b": 3.334, "c": 5.15, "beta": 106.15}, "sites": [["Mg", "4i", 0.3546, 0, 0.4812], ["Zr", "2a", 0, 0, 0], ["O", "4i", 0.1634, 0, 0.3231], ["O", "4i", 0.4485, 0, 0.2081]], "relaxed_in": "r²SCAN", "starting_structure": "a calculated one from the Alexandria database", "slab": {"atoms": 42, "thickness_A": 16.7, "surface_cell": {"a": 5.72, "b": 6.13, "gamma": 67.6}}}, "values": {"surface_energy_J_per_m2": 1.04, "ionisation_energy_eV": 6.3, "electron_affinity_eV": 1.82, "ionisation_energy_hse06_eV": 7.05, "electron_affinity_hse06_eV": 1.49, "gap_at_face_eV": 4.07, "filled_surface_states_above_valence_top_eV": 0.3, "empty_surface_states_below_conduction_bottom_eV": 0.11, "tensile_surface_stress_averaged_over_directions_N_per_m": 1.2, "outer_atoms_move_out_from_slab_middle_A": {"O": -0.12}}, "ground_state": {"method": "r²SCAN", "program": "dft", "energy_above_hull_meV_per_atom": 97, "magnetic_order": "none"}, "run_times": {"this_property": ["The learned potential PET-OMat, first guess at the structure, which DFT may not use (7 atoms): 7 s on 4 vCPUs (Intel Xeon).", "The learned potential PET-OMat, screening and relaxations of candidate slabs, 3 runs (at most 128 atoms): from 27 s (1 face) to 2.7 min (14 faces) on 16 vCPUs (AMD EPYC), summing to 3.7 min.", "r²SCAN relaxation in a fixed cell, 6 runs (cell with vacuum): from 10 s (21 atoms, 20 k-points, 5 steps) to 26 s (42 atoms, 15 k-points, 4 steps) on 16 vCPUs (Intel Xeon), summing to 90 s.", "r²SCAN single point, 8 runs: from 6 s (7 atoms, 120 k-points) to 36 s (28 atoms, 24 k-points, cell with vacuum) on 4 vCPUs (Intel Xeon), summing to 2.1 min.", "r²SCAN single point, 4 runs (cell with vacuum): from 13 s (28 atoms, 36 k-points) to 19 s (42 atoms, 16 k-points) on 16 vCPUs (Intel Xeon), summing to 67 s.", "r²SCAN single point with band energies, 3 runs (cell with vacuum): from 17 s (28 atoms, 24 k-points, bands at 37 k-points) to 45 s (42 atoms, 36 k-points, bands at 31 k-points) on 16 vCPUs (Intel Xeon), summing to 1.7 min.", "r²SCAN single point with band energies, 2 runs (7 atoms, bands at 1 k-point): 6 s (72 k-points) and 6 s (80 k-points) on 4 vCPUs (Intel Xeon).", "HSE06 single point with band energies (7 atoms, 72 k-points, bands at 5 k-points): 9 s on 16 vCPUs (Intel Xeon).", "HSE06 single point, 3 runs (cell with vacuum): from 39 s (21 atoms, 12 k-points) to 44 s (28 atoms, 8 k-points) on 16 vCPUs (Intel Xeon), summing to 2.1 min.", "Together these used 2.9 vCPU-hours.", "These runs were for 3 cuts of its faces together."]}}